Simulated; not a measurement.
{"formula": "Fe3Ga", "space_group": "Pm-3n", "property": "magnetic ground state among collinear orders", "method": {"name": "r²SCAN", "program": "dft", "known_error": "On metals of V to Ni other than oxides and halides in our tests, it told rightly whether a magnet has a net moment or is an antiferromagnet in 82 of 96, made strong magnets' net moments 14% too large on average, and gave moments to 13 of 22 that have no magnetic order. Its competing phases and elements may have used any of our builds. Put on one zero, their energies agreed within 0.13 meV per atom in nine of ten, but about one magnetic run in fifty ended in another state."}, "notes": ["The moments are spins alone, and a site's is that within a sphere whose radius is about 0.4 of its atom's shortest bond.", "Moments that are too large can reverse the polarisation's sign, as they do in iron.", "r²SCAN puts the magnetic metals Cr, Fe and Co too low in energy beside many of their compounds, so one that has been made can seem unstable, most of all where that element is among its competing phases.", "In our tests r²SCAN made most magnetic metals' net moments too large, a few by over half. A weak moment can be several times too large, and even a large one may not be real."], "caution": "Some of these results are doubtful; see the notes after them.", "values": {"magnetic_order": "ferromagnetic", "kind_of_order_is_decided_in_this_method": true, "net_moment_μB_per_formula_unit": 7.59, "magnetisation_T": 1.79, "site_moments_μB": {"Fe": 2.7, "Ga": -0.16}, "spin_polarisation_at_fermi_level_percent": -29, "list_of_orders": [{"order": "parallel spins", "energy_meV_per_magnetic_atom": 0}, {"order": "spins opposed in 1/3 of the Fe–Fe pairs at 2.31 Å and 1/3 at 2.83 Å", "energy_meV_per_magnetic_atom": 187}, {"order": "spins opposed in none of the Fe–Fe pairs at 2.31 Å and 2/3 at 2.83 Å", "energy_meV_per_magnetic_atom": 238}, {"order": "spins opposed in half of the Fe–Fe pairs at 2.31 Å and half at 2.83 Å", "energy_meV_per_magnetic_atom": 256}, {"order": "spins opposed in all of the Fe–Fe pairs at 2.31 Å and half at 2.83 Å", "energy_meV_per_magnetic_atom": 459}]}, "measured": ["Measured on Fe3Ga (Fm-3m): ordered moment 2.18 μB (for Fe, 298 K, site D).", "Measured on Fe3Ga (Fm-3m): ordered moment 1.5 μB (for Fe, 298 K, site A)."], "structure": {"cell": {"a": 4.62}, "sites": [["Fe", "6c", 0.25, 0, 0.5], ["Ga", "2a", 0, 0, 0]], "relaxed_in": "r²SCAN", "starting_structure": "a calculated one from the Alexandria database"}, "ground_state": {"method": "r²SCAN", "program": "dft", "energy_above_hull_meV_per_atom": 72}, "notes_on_the_results": {"notes": ["By their coarse meshes of k-points, the list's energies can be several meV off.", "The polarisation is averaged over about 0.1 eV, and is negative since it favours the minority spin.", "The crystal lies 72 meV per atom above another structure of this formula, a measured one (COD 1525358) in space group Pm-3m.", "This is the lowest state found from nine collinear starts. The list's distances and energies, per Fe, are from rougher runs with fewer k-points, on the structure relaxed from parallel spins. With the two compared states relaxed and with the full k-points, the best other state lies 166 meV per Fe higher. The list leaves out further states, from +278 up."]}}